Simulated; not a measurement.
{"formula": "Ca8PdZn2", "space_group": "C2/m", "property": "relaxed structure and formation energy", "method": {"name": "r²SCAN", "program": "dft", "known_error": "On alloys and other crystals with few anions or none in our tests, it missed measured formation enthalpies by 0.05 eV per atom and volumes by 1.5% on average. Its competing phases and elements may have used any of our builds. Put on one zero, their energies agreed within 0.13 meV per atom in nine of ten, but about one magnetic run in fifty ended in another state."}, "notes": ["A learned potential took the relaxation's first steps, and DFT finished it. No distortion of lower symmetry was looked for, except any that an order of spins or orbitals brings, so the crystal may be unstable against one.", "The hull is built from a list of measured and predicted phases of these elements, in the same method. Most of those were relaxed by a learned potential and then loosely by DFT, which in a few left the potential's cell as it was.", "In our tests the cohesive energies of 22 transition metals missed by 0.4 eV per atom on average, and a compound carries its elements' errors in proportion.", "The states at the Fermi level are averaged over about 0.1 eV.", "A label such as Ca1 counts that element's sites, in the structure's order.", "The formation energy is relative to fcc Ca, fcc Pd (ferromagnetic in r²SCAN, unlike the real metal; the moments lower that metal by about 10 meV per Pd atom) and hcp Zn.", "Our list of phases has no other structure of this formula, so none was compared."], "caution": "Some of these results are doubtful; see the notes after them.", "values": {"formation_energy_eV_per_atom": -0.194, "energy_above_hull_meV_per_atom": 53, "cohesive_energy_eV_per_atom": 2.35, "band_gap_eV": 0.0, "states_at_fermi_level_per_eV_per_atom": 1.05, "unenhanced_sommerfeld_coefficient_mJ_per_K2_per_mol_of_atoms": 2.47, "density_g_per_cm3": 2.71, "volume_Å3_per_atom": 31.06, "magnetic_order": "ferromagnetic", "kind_of_order_is_decided_in_this_method": false, "net_moment_μB_per_formula_unit": 0.44, "dimensions_of_bonding": 3, "is_polar": false, "nearest_neighbours_Å": {"Ca–Zn": 3.05, "Ca–Pd": 3.07}, "neighbours": {"Ca1": "1 Pd at 3.07 Å, 2 Zn at 3.50 Å and 8 Ca at 3.58 to 3.91 Å", "Ca2": "1 Pd at 3.09 Å, 3 Zn (1 at 3.12 and 2 at 3.30 Å) and 7 Ca at 3.56 to 3.91 Å", "Ca3": "3 Zn (1 at 3.05 and 2 at 3.37 Å) and 8 Ca at 3.58 to 3.76 Å", "Ca4": "1 Zn at 3.10 Å, 2 Pd at 3.16 Å and 5 Ca (1 at 3.43, 2 at 3.56 and 2 at 3.58 Å)", "Pd": "8 Ca (2 at 3.07, 2 at 3.09 and 4 at 3.16 Å) [cube]", "Zn": "9 Ca at 3.05 to 3.50 Å"}, "lowest_mixture_of_other_formulas": [{"formula": "Ca2Zn", "space_group": "I4/mmm", "share_of_atoms": 0.545, "formation_energy_eV_per_atom": -0.171, "structure_is_by_analogy": true}, {"formula": "Ca5Pd", "space_group": "Pnma", "share_of_atoms": 0.273, "formation_energy_eV_per_atom": -0.283, "structure_is_by_analogy": true}, {"formula": "Ca3Pd", "space_group": "Pnma", "share_of_atoms": 0.182, "formation_energy_eV_per_atom": -0.424, "structure_is_from": "the Materials Project"}], "energy_above_that_mixture_meV_per_atom": 53}, "structure": {"cell": {"a": 18.747, "b": 5.304, "c": 7.183, "beta": 106.89}, "sites": [["Ca", "4i", 0.092, 0, 0.4296], ["Ca", "4i", 0.1607, 0, 0.9656], ["Ca", "4i", 0.2915, 0, 0.685], ["Ca", "4i", 0.4688, 0, 0.2023], ["Pd", "2a", 0, 0, 0], ["Zn", "4i", 0.315, 0, 0.282]], "relaxed_in": "r²SCAN", "before_relaxation": {"source": "a calculated one from the Alexandria database", "space_group": "C2/m", "cell": {"a": 18.78, "b": 5.321, "c": 7.189, "beta": 107.08}, "sites": [["Ca", "4i", 0.0922, 0, 0.4313], ["Ca", "4i", 0.1594, 0, 0.9659], ["Ca", "4i", 0.292, 0, 0.6868], ["Ca", "4i", 0.4703, 0, 0.2048], ["Pd", "2a", 0, 0, 0], ["Zn", "4i", 0.3154, 0, 0.2807]]}}, "notes_on_the_results": {"notes": ["The magnetic order is undecided, since no order with opposed spins was tried. DFT often gives a metal weak moments that the real one lacks, so this one's may not be real."]}, "run_times": {"relaxation_and_ground_state": ["The learned potential PET-MAD, first guess at the structure, which DFT may not use (11 atoms): 15 s on 4 vCPUs (AMD EPYC).", "r²SCAN single point, 2 runs (11 atoms): 18 s (120 k-points, light settings) and 51 s (36 k-points, spin-polarised) on 4 vCPUs (AMD EPYC).", "r²SCAN single point, 3 runs (11 atoms, spin-polarised): from 13 s (120 k-points, light settings) to 61 s (280 k-points) on 16 vCPUs, summing to 88 s.", "r²SCAN relaxation (11 atoms, 135 k-points, spin-polarised, 5 steps): 68 s on 16 vCPUs (AMD EPYC).", "r²SCAN single point with band energies (11 atoms, 280 k-points, bands at 204 k-points, spin-polarised): 71 s on 16 vCPUs (AMD EPYC).", "Together these used 66 vCPU-minutes."]}}